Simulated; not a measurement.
{"formula": "Ca2GeN", "space_group": "Cmcm", "property": "Bader charges", "method": {"name": "r²SCAN, with Bader's analysis of the density", "program": "our DFT code", "known_error": "In our tests on over 100 crystals, our DFT code's and VASP's mean charges of an element differed by 0.01 e in the median, and by about 0.3 e at most, in perchlorates, where our DFT code's match a calculation with all the electrons."}, "notes": ["A Bader charge is not an oxidation state: in a salt it's usually smaller, and in an alloy it also counts how the atoms share the space.", "Our own script averages the atoms' charges, and gives any maximum of the density on a bond between two like atoms of a non-metal or metalloid to those atoms.", "Electrons between the atoms, as in an electride, count as an atom's unless the density has a maximum there."], "values": {"mean_charges_e": {"Ca": 1.38, "Ge": -0.8, "N": -1.96}, "mean_basin_volumes_Å3": {"Ca": 13.7, "Ge": 31.4, "N": 19.6}}, "structure": {"cell": {"a": 3.528, "b": 18.858, "c": 4.722}, "sites": [["Ca", "4c", 0, 0.1098, 0.25], ["Ca", "4c", 0, 0.2838, 0.25], ["Ge", "4c", 0, 0.4604, 0.25], ["N", "4c", 0, 0.6941, 0.25]], "relaxed_in": "r²SCAN", "starting_structure": "a calculated one from the Alexandria database"}, "ground_state": {"method": "r²SCAN", "program": "our DFT code", "energy_above_hull_meV_per_atom": 116, "magnetic_order": "none"}, "run_times": {"this_property": ["Our DFT code, r²SCAN single point with Bader charges (8 atoms, 560 k-points): 44 s on 4 vCPUs (Intel Xeon)."]}}